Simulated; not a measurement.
{"formula": "KNbPSe5", "space_group": "C2/m", "property": "spin–orbit splittings at the band edges", "method": {"name": "r²SCAN with spin–orbit coupling", "program": "dft", "known_error": "In our tests on 11 semiconductors with no atom heavier than tellurium, r²SCAN's split-off energies were typically 5% under the measured ones (in Carrier and Wei, arXiv:cond-mat/0403409), while its gaps are usually too narrow, and its spin splittings have had only one test against measurement (Sakano et al., arXiv:1205.3005)."}, "notes": ["The bands, and so the gap, were made self-consistent with spin–orbit coupling, with no atom moved.", "The crystal has an inversion, which with time reversal keeps every level twofold, so no band's spins are split.", "Coordinates of k are in the reciprocal axes of the conventional cell."], "caution": "The crystal's structure or ground state is in some doubt; see the notes after the results.", "structure": {"cell": {"a": 18.539, "b": 7.287, "c": 6.661, "beta": 99.36}, "sites": [["K", "4i", 0.2362, 0, 0.2356], ["Nb", "4g", 0, 0.1992, 0], ["P", "4i", 0.3634, 0, 0.7933], ["Se", "4i", 0.0676, 0, 0.7938], ["Se", "4i", 0.2455, 0, 0.7442], ["Se", "4i", 0.4167, 0, 0.1176], ["Se", "8j", 0.0893, 0.2573, 0.3396]], "relaxed_in": "r²SCAN+rVV10", "starting_structure": "a calculated one from the Open Quantum Materials Database"}, "values": {"r²SCAN_gap_without_the_coupling_eV": 0.65, "r²SCAN_gap_with_the_coupling_eV": 0.65, "valence_top_at": "near k = (0.01, 0.01, 0.24)", "conduction_bottom_at": "Γ", "valence_spin_splitting_meV": 0, "valence_spin_splitting_coefficient_α_eV_Å": 0, "conduction_spin_splitting_meV": 0, "conduction_spin_splitting_coefficient_α_eV_Å": 0}, "ground_state": {"method": "r²SCAN+rVV10", "program": "dft", "energy_above_hull_meV_per_atom": 18, "magnetic_order": "none"}, "notes_on_the_results": {"notes": ["Without the coupling, neither edge is a threefold level that lies clear of the other bands, so no split-off energy is given.", "The remaining notes are on the crystal's structure and ground state.", "At its size, the gap in r²SCAN+rVV10 is typically 20 to 40% too narrow, by our tests, and can be under half the real one."]}, "run_times": {"this_property": ["r²SCAN single point (16 atoms, 24 k-points): 14 s on 4 vCPUs (Intel Xeon).", "r²SCAN single point (16 atoms, 90 k-points): 15 s on 16 vCPUs (Intel Xeon).", "r²SCAN single point with band energies, 2 runs (16 atoms, 60 k-points): 15 s (bands at 16 k-points) and 27 s (bands at 124 k-points) on 16 vCPUs (Intel Xeon).", "r²SCAN+SOC single point with band energies (16 atoms, 48 k-points, with a search for the band edges over many further k-points): 43 s on 16 vCPUs (Intel Xeon).", "Together these used 28 vCPU-minutes."]}}